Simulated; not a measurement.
{"formula": "Zr3RuO", "space_group": "Cmcm", "property": "dilute substitutional solute", "of": {"solute": "Si"}, "method": {"name": "r²SCAN supercell, relaxed in a fixed cell and corrected for its strain", "program": "dft", "known_error": "In pure non-magnetic metals, plain r²SCAN missed 22 measured heats of solution by 0.13 eV on average and up to 0.5, 32 changes of volume by 0.6 Å³ and up to 3.8, with transition metals' the worst, and 18 bindings with a vacancy by 0.07 eV and up to 0.2, and all three heats at saturation were 0.3 to 0.7 eV too high; no compound was checked."}, "notes": ["One atom of Si took the place of one of Ru or O or Zr in a supercell of 60 atoms that repeats every 9.9 Å, and the atoms were relaxed in the fixed cell. Each of four unlike sites was calculated.", "An element's sites are numbered in the order in which the structure lists them."], "caution": "Some of these results are doubtful; see the notes after them.", "values": {"replaces": "Ru", "heat_of_solution_from_its_element_eV": -1.54, "chemical_potential_of_the_replaced_atom_for_that_heat_from_its_element_eV": -1.31, "heat_of_solution_at_saturation_eV": 0.67, "change_of_volume_Å3_per_solute_atom": -0.7}, "structure": {"cell": {"a": 3.296, "b": 11.431, "c": 8.915}, "sites": [["Zr", "4c", 0, 0.0573, 0.25], ["Zr", "8f", 0, 0.3645, 0.0596], ["Ru", "4c", 0, 0.7464, 0.25], ["O", "4a", 0, 0, 0]], "relaxed_in": "r²SCAN", "starting_structure": "a calculated one from the Open Quantum Materials Database"}, "ground_state": {"method": "r²SCAN", "program": "dft", "energy_above_hull_meV_per_atom": 50, "magnetic_order": "none"}, "notes_on_the_results": {"notes": ["Its heat of solution on Ru is −1.54 eV, counted from Si (space group Fd-3m), so dissolving it gives off heat. By these energies the host lies above a mixture of other phases, and so can't grow in equilibrium. The conditions that those would set stand in for its growth, and of them the one that favours the solute most is taken, with a chemical potential, counted from the element at 0 K, of −1.31 eV for Ru, in equilibrium with solid Zr₂O from OQMD, solid ZrRu from the Materials Project and solid Zr₃O from the Materials Project. The heat would be 0.47 eV on O, 0.49 eV on Zr2 and 1.02 eV on Zr1, in the growth that favours each. So those differences needn't be site preferences. The Si prefers the site of Ru to that of O by 2.01 eV where the host is grown poorest in Ru or O, and the site of Ru to that of Zr2 by 2.01 eV where it is poorest in Zr. At saturation the heat on Ru is 0.67 eV, with chemical potentials, counted from the elements at 0 K, of −2.19 eV for Si and −1.29 eV for Ru, in equilibrium with solid Zr₂O from OQMD, solid ZrRu from the Materials Project, solid ZrO (structure by analogy) and solid Zr₂Si from the Materials Project. That heat depends on how stable solid Zr₂O and solid ZrO really are, for which only a predicted structure was used. The higher the heat at saturation, the less dissolves. The host lies 50 meV per atom above its competing phases of other formulas, and is taken as level with them for the chemical potentials, which is a convention: setting them by the host and some of those phases could move a heat by many times that much.", "With the Si on Ru, relaxing moves the nearest atoms: 8 Zr by between 0.12 Å inwards and 0.07 Å outwards. The Si ends 0.13 Å off the site, and as nearest neighbours has 8 Zr at 2.69 to 2.87 Å. By the cell's stress and the host's bulk modulus, each atom of Si would shrink the crystal by 0.7 Å³, or 4% of a mean atom's volume. This state has no moments, and no run started with one on the solute.", "On O the Si would change the volume by +17.9 Å³, and has 6 Zr at 2.51 Å. On Zr2 it would change the volume by −2.6 Å³, ends 0.78 Å off the site, and has 3 Ru at 2.41 to 2.77 Å and 2 Zr at 2.75 Å. On Zr1 it would change the volume by −1.0 Å³, ends 0.61 Å off the site, and has 2 Ru at 2.34 to 2.46 Å, 1 Zr at 2.69 Å and 2 O at 2.77 Å.", "No site between the atoms was calculated. Each cell was relaxed again after the Si had been pushed 0.3 Å off its place, so that no symmetry could hold it. That lowered the cell's energy by 0.26 eV for the lone Si on Zr1, and the results above are for that form. A lower form may still have been missed. Zero-point motion and the entropy of vibrations are left out."]}, "run_times": {"this_property": ["Choice of a supercell: 3 s on 16 vCPUs (AMD EPYC).", "r²SCAN single point (10 atoms, 864 k-points): 19 s on 4 vCPUs (AMD EPYC 9R45).", "r²SCAN single point, 12 runs: from 13 s (10 atoms, 864 k-points) to 3.0 min (60 atoms, 144 k-points) on 16 vCPUs (AMD EPYC), summing to 16 min.", "r²SCAN relaxation in a fixed cell, 13 runs (60 atoms, 16 k-points): from 26 s (5 steps) to 78 s (9 steps) on 16 vCPUs, summing to 10 min.", "Together these used 7.1 vCPU-hours.", "Its runs, timed or not, include those on the perfect crystal, but not any shared ones behind its elements' energies and its competing phases."]}}